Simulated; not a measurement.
{"formula": "ZnAl2S4", "space_group": "Fd-3m", "property": "pair of antisites", "of": {"defect": "Al and Zn on each other's sites", "charge": 0}, "method": {"name": "r²SCAN supercell, relaxed in a fixed cell", "program": "dft", "known_error": "It wasn't checked against measurement; in our tests larger cells changed it by up to 0.52 eV, and may change it by more where the two atoms aren't neighbours or leave their sites."}, "notes": ["Two nearby atoms of unlike elements, from among Al and Zn, were exchanged in a supercell of 70 atoms that repeats every 10.0 Å, and all atoms were relaxed in the fixed cell.", "Only the neutral defect was calculated, though in a crystal with a gap a charged one may cost less.", "The remaining notes are on the crystal's structure and ground state.", "The gap in r²SCAN is typically 20 to 30% too narrow, by our tests."], "structure": {"origin_choice": 2, "cell": {"a": 10.017}, "sites": [["Zn", "8a", 0.125, 0.125, 0.125], ["Al", "16d", 0.5, 0.5, 0.5], ["S", "32e", 0.2593, 0.2593, 0.2593]], "relaxed_in": "r²SCAN", "starting_structure": "a measured one from the Crystallography Open Database"}, "values": {"energy_to_exchange_two_nearby_atoms_eV": 0.96}, "ground_state": {"method": "r²SCAN", "program": "dft", "energy_above_hull_meV_per_atom": 0, "magnetic_order": "none"}, "notes_on_the_results": {"notes": ["The pair is Al–Zn (4.15 Å), whose exchange takes 0.96 eV.", "The mean distance to the atoms that were nearest to each site goes from 2.41 to 2.48 Å with Zn on Al's site (6 S, which end at 2.44 to 2.59 Å) and from 2.33 to 2.27 Å with Al on Zn's site (4 S).", "The crystal's gap in r²SCAN is 2.92 eV, and the swap leaves no level deep in it, and no free electrons or holes. Its filled levels lie up to about 0.2 eV above the valence band.", "A learned potential (PET-OMat) gave DFT its first guess, and found no other low minimum by pushing the atoms around this pair, leaving aside any in which it goes back."]}, "run_times": {"this_property": ["The learned potential PET-OMat, relaxations of a supercell with an antisite pair (70 atoms, 1 defect position): 52 s on 16 vCPUs (AMD EPYC).", "r²SCAN relaxation in a fixed cell, 2 runs (70 atoms, 4 k-points): 17 s (5 steps) and 20 s (4 steps) on 16 vCPUs (AMD EPYC).", "r²SCAN single point, 3 runs (70 atoms): from 21 s (4 k-points, spin-polarised) to 46 s (3×3×3 k-mesh) on 16 vCPUs (AMD EPYC), summing to 96 s.", "r²SCAN single point, 2 runs (14 atoms): 6 s (20 k-points) and 11 s (135 k-points) on 4 vCPUs (AMD EPYC).", "Together these used 50 vCPU-minutes.", "Its runs, timed or not, include those on the perfect crystal."]}}